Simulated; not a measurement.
{"formula": "La2Mo3O12", "space_group": "C2/c", "property": "surface energy and band edges", "of": {"face": "(1 1 0)", "termination": "O, with half a plane of O at 0.57 Å, MoO at 1.23 Å, half a plane of O at 1.44 Å and O at 2.09 Å beneath it as cut"}, "method": {"name": "r²SCAN on a slab, with HSE06 for the band edges that are marked so", "program": "dft", "known_error": "In our tests on ten faces, ionisation energies were on average 0.4 eV off in HSE06 and 0.8 in r²SCAN, and up to 1.1 and 1.7 too low (MgO), and seven faces' affinities 0.3 and 0.4 eV off on average, and up to 0.9 and 1.2; the surface energy is untested."}, "notes": ["The band edges are the crystal's own, and leave out the face's states in the gap.", "The cut isn't flat, but goes round some atoms.", "The cut breaks 9.5 La–O (2.46 to 2.55 Å) bonds per nm², for the two new faces together.", "The slab is bare and stoichiometric. A learned potential (PET-OMat) chose its cut and starting positions, from which r²SCAN relaxed it, with its middle held. A reconstruction may have been missed.", "The remaining notes are on the crystal's structure and ground state.", "In a wide-gap oxide of Ti, V, Nb, Ta, Mo or W, the gap in r²SCAN is typically 0 to 15% below the measured edge of absorption, by our tests."], "caution": "Some of these results are doubtful; see the notes after them.", "values": {"surface_energy_J_per_m2": 0.46, "ionisation_energy_eV": 8.45, "electron_affinity_eV": 4.42, "ionisation_energy_hse06_eV": 9.22, "electron_affinity_hse06_eV": 4.12, "gap_at_face_eV": 3.88, "filled_surface_states_above_valence_top_eV": 0.16, "tensile_surface_stress_averaged_over_directions_N_per_m": 0.5, "outer_atoms_move_out_from_slab_middle_A": {"O": 0.07}}, "structure": {"cell": {"a": 7.594, "b": 11.909, "c": 12.035, "beta": 108.26}, "sites": [["La", "8f", 0.1706, 0.1236, 0.0908], ["Mo", "4e", 0, 0.8751, 0.25], ["Mo", "8f", 0.1656, 0.3708, 0.5746], ["O", "8f", 0.0169, 0.447, 0.9007], ["O", "8f", 0.0621, 0.2748, 0.4616], ["O", "8f", 0.1203, 0.2036, 0.8797], ["O", "8f", 0.157, 0.0442, 0.4576], ["O", "8f", 0.1622, 0.0385, 0.7168], ["O", "8f", 0.232, 0.1978, 0.291]], "relaxed_in": "r²SCAN", "starting_structure": "a calculated one from the Materials Project", "slab": {"atoms": 102, "thickness_A": 18.5, "surface_cell": {"a": 7.06, "b": 12.03, "gamma": 99.7}}}, "ground_state": {"method": "r²SCAN", "program": "dft", "energy_above_hull_meV_per_atom": 0, "magnetic_order": "none"}, "notes_on_the_results": {"notes": ["Relaxing moves O atoms by up to 2.9 Å, so the values are of a face that has rearranged, and may no longer end as it was cut."]}, "run_times": {"this_property": ["The learned potential PET-OMat, first guess at the structure, which DFT may not use (34 atoms): 16 s on 4 vCPUs (AMD EPYC).", "The learned potential PET-OMat, screening and relaxations of candidate slabs, 5 runs: from 10 s (at most 128 atoms) to 19 min (at most 128 atoms, 12 faces) on 16 vCPUs (AMD EPYC), summing to 45 min.", "r²SCAN relaxation in a fixed cell, 2 runs (68 atoms, 6 k-points, cell with vacuum, 9 steps): 2.1 to 2.7 min each on 4 vCPUs (Intel Xeon 6975P-C).", "r²SCAN relaxation in a fixed cell, 6 runs (cell with vacuum): from 34 s (68 atoms, 6 k-points, 7 steps) to 9.4 min (272 atoms, 4 k-points, 10 steps) on 16 vCPUs (AMD EPYC), summing to 20 min.", "r²SCAN single point, 8 runs: from 14 s (68 atoms, 6 k-points, cell with vacuum) to 3.2 min (272 atoms, 4 k-points, cell with vacuum) on 16 vCPUs (AMD EPYC), summing to 7.3 min.", "r²SCAN single point, 6 runs: from 21 s (68 atoms, 2 k-points, cell with vacuum) to 90 s (68 atoms, 6 k-points, cell with vacuum) on 4 vCPUs, summing to 3.9 min.", "r²SCAN single point with band energies, 4 runs (cell with vacuum): from 96 s (102 atoms, 6 k-points, bands at 17 k-points) to 12 min (272 atoms, 4 k-points, bands at 14 k-points) on 16 vCPUs (AMD EPYC), summing to 17 min.", "r²SCAN single point with band energies (34 atoms, 12 k-points, bands at 1 k-point): 17 s on 4 vCPUs (AMD EPYC).", "HSE06 single point with band energies (34 atoms, 12 k-points, bands at 1 k-point): 21 s on 16 vCPUs (AMD EPYC).", "HSE06 single point, 3 runs (68 atoms, 2 k-points, cell with vacuum): 44 to 57 s each on 16 vCPUs (AMD EPYC), summing to 2.5 min.", "Together these used 25 vCPU-hours.", "These runs were for 4 cuts of its faces together."]}}